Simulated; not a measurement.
{"formula": "La4SbAs2P", "space_group": "P2/m", "property": "Bader charges", "method": {"name": "r²SCAN+rVV10, with Bader's analysis of the density", "program": "our DFT code", "known_error": "In our tests on over 100 crystals, our DFT code's and VASP's mean charges of an element differed by 0.01 e in the median, and by about 0.3 e at most, in perchlorates, where our DFT code's match a calculation with all the electrons."}, "notes": ["A Bader charge is not an oxidation state: in a salt it's usually smaller, and in an alloy it also counts how the atoms share the space.", "Our own script averages the atoms' charges, and gives any maximum of the density on a bond between two like atoms of a non-metal or metalloid to those atoms.", "Electrons between the atoms, as in an electride, count as an atom's unless the density has a maximum there.", "The values leave out spin–orbit coupling."], "caution": "The crystal's structure or ground state is in some doubt; see the notes after the results.", "structure": {"cell": {"a": 7.636, "b": 4.404, "c": 7.649, "beta": 109.43}, "sites": [["La", "2m", 0.2511, 0, 0.7418], ["La", "2n", 0.2577, 0.5, 0.2615], ["Sb", "1a", 0, 0, 0], ["As", "1e", 0.5, 0.5, 0], ["As", "1g", 0.5, 0, 0.5], ["P", "1f", 0, 0.5, 0.5]], "relaxed_in": "r²SCAN+rVV10", "starting_structure": "a calculated one from the Alexandria database"}, "values": {"mean_charges_e": {"La": 1.66, "Sb": -1.55, "As": -1.68, "P": -1.74}, "mean_basin_volumes_Å3": {"La": 23.3, "Sb": 41.5, "As": 36.3, "P": 35.4}}, "ground_state": {"method": "r²SCAN+rVV10", "program": "our DFT code", "energy_above_hull_meV_per_atom": 34, "magnetic_order": "none"}, "notes_on_the_results": {"notes": ["The remaining notes are on the crystal's structure and ground state.", "The ground state's bands, in r²SCAN+rVV10, touch or overlap only slightly, and that functional can close a real gap."]}, "run_times": {"this_property": ["Our DFT code, r²SCAN+rVV10 single point with Bader charges (8 atoms, 384 k-points): 17 s on 16 vCPUs (AMD EPYC)."]}}